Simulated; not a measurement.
{"formula": "MgZn2Se3", "space_group": "Cc", "property": "point defect", "of": {"defect": "N on Se's site", "site": ["Se", "4a", 0.37, 0.411, 0.1162]}, "method": {"name": "r²SCAN supercell at one k-point, searched from several starting structures in PBEsol, corrected for its size, and set against HSE06's band edges", "program": "VASP 6.6.1, with our DFT code for the band edges and the permittivity, and pydefect 0.10.1 for the correction", "known_error": "Twenty-four acceptors' levels were 0.26 eV from measured ones on average, and mostly too deep, and localised holes were up to 0.8 eV too deep; formation energies were 0.5 eV off for Schottky and Frenkel pairs, nearly all in halides, and a like calculation of neutral oxygen vacancies was 0.8 eV off."}, "notes": ["Charges from +1 to −1 were calculated, in a supercell of 48 atoms whose images lie 10.8 Å apart. There, at one mean-value k-point, away from Γ, VASP relaxed twelve defect structures with PBEsol, and then, with r²SCAN, the best at each charge that the defect held. A relaxation stops, often at its first step in the second functional, once it is predicted to gain under 4 meV more in the first or 8 meV in the second, and that gain is counted. One that runs out of steps may have up to 50 meV left. The size correction (after Kumagai and Oba) uses a static permittivity of 8.4 to 8.5 by axis. Of three sites it is on the one that is lowest at a charge of −1, by 0.20 and 0.23 eV in PBEsol. Its other charges were started only there, and on another site its levels may differ.", "N₂ is taken as no richer than at 1000 K and 1 bar, and all else is at 0 K.", "The remaining notes are on the crystal's structure and ground state.", "The gap in r²SCAN is typically 20 to 30% too narrow, by our tests."], "caution": "Some of these results are doubtful; see the notes after them.", "values": {"host_band_gap_eV": 2.78, "stable_charges": [0, -1], "further_charges_may_be_stable": true, "transition_levels": [{"charges": "0/-1", "above_valence_band_eV": 0.36, "below_conduction_band_eV": 2.42}], "formation_energy_with_fermi_level_at_valence_band_top_eV": {"+1": 3.33, "0": 2.65, "-1": 3.01}, "formation_energy_with_fermi_level_in_mid_gap_eV": 1.62, "growth_for_these_energies": {"favours_the_defect": "most", "chemical_potentials_from_elements_at_0_K_eV": {"N": -1.03, "Se": -1.7}, "in_equilibrium_with": ["the phases into which the crystal would decompose, in its place", "N₂ gas at 1000 K and 1 bar", "elemental Zn", "solid ZnSe from the Materials Project"]}, "unpaired_electrons": {"0": 1, "-1": 0}}, "structure": {"cell": {"a": 7.051, "b": 12.238, "c": 7.042, "beta": 109.34}, "sites": [["Mg", "4a", 0, 0.0856, 0], ["Zn", "4a", 0.0007, 0.2527, 0.5005], ["Zn", "4a", 0.0019, 0.4172, 0.0005], ["Se", "4a", 0.37, 0.411, 0.1162], ["Se", "4a", 0.3714, 0.2432, 0.629], ["Se", "4a", 0.3861, 0.0824, 0.1296]], "relaxed_in": "r²SCAN", "starting_structure": "a calculated one from the Alexandria database"}, "ground_state": {"method": "r²SCAN", "program": "our DFT code", "energy_above_hull_meV_per_atom": 13, "magnetic_order": "none"}, "notes_on_the_results": {"notes": ["Aligned by the mean electrostatic potential, HSE06's valence-band top lies 0.34 eV below r²SCAN's, and its conduction-band bottom 0.13 eV above r²SCAN's, whose gap is 2.31 eV with the supercell's settings. Unless it is said below, a deep level stays put while those edges move, so its depth changes by that edge's shift.", "At the level (0/−1) the hole is localised on a single N (one with 2 Mg and 2 Zn neighbours), though it is at the point of spreading. Its energy is taken from the orbital that it empties, in the distorted cell with that orbital filled, since r²SCAN would spread it out, and moves with the valence-band top from r²SCAN to HSE06. In our tests holes that spread this far over their neighbours came out 0.2 to 0.3 eV too deep in a cell of the usual size. It isn't known whether the defect can turn positive, since no starting structure put a second hole into the first one's distortion.", "At a charge of −1, it has 2 Zn at 1.96 Å and 2 Mg at 2.03 Å, where Se had 2 Zn at 2.45 Å and 2 Mg at 2.56 Å. At a charge of 0 the defect has the localised hole. 48% of its orbital is on one N, with 7% on one Se nearby. The N's 2 bonds to Zn, of 1.96 Å, lengthen by 0.08 Å, and its 2 bonds to Mg, of 2.03 Å, lengthen by 0.17 Å.", "At a charge of +1 it or the atoms near it can rearrange, but the best such structure that was found misses being stable by 0.68 eV where it comes nearest: it has 2 Zn at 1.99 to 2.04 Å, 1 Se at 2.04 Å and 1 Mg at 2.12 Å, where Se had 2 Zn at 2.45 Å and 2 Mg at 2.56 Å (of which 1 Mg is now 4.25 Å away), and lies 1.1 Å off the site, and one Se atom has moved 0.9 Å towards the defect's site.", "These energies put the crystal 13 meV per atom above its competing phases of other formulas, which is within the functional's error, so it is taken as level with them, which narrows the chemical potentials' range or fixes them.", "The following capture's numbers are only for information, and aren't settled, since the carrier is loosely trapped, and in GaN such a one's emission came out 0.8 eV too low. At a charge of 0 the defect can capture an electron from the conduction-band bottom, which frees 2.42 eV. The atoms then move, by 2.7 amu^½ Å in mass-weighted distance, and give 0.64 eV to phonons, so the emission peaks at 1.78 eV. Of that relaxation, 0.14 eV is the correction for the cell's size, mostly for the ions' polarisation beyond it. The motion and its forces are only those within the cell. By the forces that set off that motion, the phonons' mean energy is 35 meV, and so the Huang–Rhys factor is 18. That makes the band 0.36 eV wide at half its height in the cold, and 0.46 eV at 300 K. The two states' parabolas cross 1.2 eV up, which is the classical barrier to capture without light. Any error in HSE06's gap passes into these energies.", "Only the nearest neighbours are listed, so longer bonds may be left out. HSE06 often makes so wide a gap too narrow, by a few tenths of an eV or, in the widest, by over 2 eV, so levels may lie further from one edge or both than is given, and one just inside the true gap may be missed. The edges' error also passes into the formation energies of charged states, and of those with a shallow or localised carrier."]}, "run_times": {"this_property": ["Our DFT code, r²SCAN single point (12 atoms, 36 k-points): 13 s on 4 vCPUs (AMD EPYC).", "Our DFT code, HSE06 single point (12 atoms, 36 k-points): 69 s on 16 vCPUs (AMD EPYC).", "Our DFT code, r²SCAN single point with band energies (12 atoms, 4×4×4 k-mesh, bands at 4 k-points): 18 s on 4 vCPUs (AMD EPYC).", "Our DFT code, r²SCAN DFPT Γ-point phonons, permittivity and Born charges with their ground state (12 atoms, 60 k-points, 5×5×5 k-mesh for the density and further k-points of its own for the field's response): 1.8 min on 16 vCPUs (AMD EPYC).", "pydefect, finite-size charge corrections, 15 runs: 2 to 3 s each on 4 vCPUs (AMD EPYC), summing to 39 s.", "Its runs, timed or not, include those on the perfect crystal, and any on an element, but not those behind its hull of competing phases."]}}